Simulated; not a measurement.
{"formula": "Mn(PO4)F", "space_group": "P-1", "property": "lattice thermal conductivity", "of": {"temperature_K": 600}, "method": {"name": "the phonons' Boltzmann equation with three-phonon, four-phonon and isotope scattering but none by spins, and wave-like tunnelling between branches, on forces from r²SCAN+U", "program": "The DFT code, phono3py 4.13 and FourPhonon 1.3, with our own scripts for the force constants", "known_error": "In our test of r²SCAN near 300 K on 44 crystals that are bonded in three dimensions, it lay typically 13% above single crystals' measured values and 50% above polycrystals', and one in ten was off by a factor of 2. None of those was a metal or a magnet, or held hydrogen."}, "notes": ["The crystal is taken as perfectly ordered, and any mixing of its elements on one kind of site, as in a solid solution, would usually lower the conductivity, and greatly if their masses differ widely.", "The conductivity is a mean over directions, for the perfect lattice as it is at 0 K, whether or not that survives to this temperature.", "The force constants were fitted to the forces in 142 randomly displaced supercells, with Born charges found by perturbation theory with PBEsol+U, on the crystal as relaxed in that, with a U of 3.9 eV on Mn.", "The forces are those of the ferromagnetic state that was calculated, at 0 K. Heat that the spins carry is left out, and so is their scattering of phonons. That scattering would lower the lattice's part, above all where the spins are disordered. In our test at 300 K, MnF₂, MnO and MnTe, and NiO and Fe₂O₃ with a U, came out at 0.7 to 1.4 times their measured conductivities, but Cr₂O₃ at 3.4 times.", "The strongest bonds set the cubic forces' share, which says little of a loosely held atom.", "The carriers' medians are weighted by the heat that each mode carries, and that of the free path needn't be the product of the other two. These medians follow whichever modes still carry the heat, so more scattering can raise them.", "Branches are counted from the lowest at each wavevector.", "The phonons' mesh has 567 wavevectors, and a listed mode's share of the heat is that of all its equivalent wavevectors together. The modes nearest Γ also stand for the longer waves that the mesh misses, so their shares, and those of the lowest frequencies, depend on the mesh.", "Tunnelling between branches is in the conductivity, and is left out of the shares of the heat and of the medians.", "An element's sites are numbered in the order in which the structure lists them.", "The heat capacity and the diffusivity too are the vibrations' alone.", "Wavevectors q are in the reciprocal axes of the conventional cell.", "The remaining notes are on the crystal's structure and ground state.", "In our tests on oxides, the gap in r²SCAN with a U missed measured ones by 0.5 eV on average, and was about as often too wide as too narrow.", "r²SCAN+U can choose the wrong magnetic order, or give one to a crystal that really has none."], "values": {"conductivity_W_per_m_K": 6.1, "conductivity_by_axis_W_per_m_K": {"a": 5.5, "b": 6.0, "c": 6.7}, "principal_conductivities_W_per_m_K": [4.8, 6.4, 6.9], "isotopically_pure_conductivity_W_per_m_K": 6.1, "conductivity_in_100_nm_grains_W_per_m_K": 4.9, "conductivity_by_axis_within_one_100_nm_grain_W_per_m_K": {"a": 4.5, "b": 4.8, "c": 5.3}, "frequency_below_which_heat_is_carried_in_100_nm_grains_cm-1": {"50%": 104, "90%": 351}, "percent_of_heat_by_the_lowest_three_branches_in_100_nm_grains": 67, "lattice_thermal_diffusivity_mm2_per_s": 1.9, "isochoric_heat_capacity_MJ_per_m3_K": 3.24, "heat_carriers": {"median_free_path_nm": 17, "median_speed_km_per_s": 3.8, "median_lifetime_ps": 4.1, "percent_of_heat_capacity_that_carries_half_the_heat": 1.2}, "frequency_below_which_heat_is_carried_cm-1": {"50%": 90, "90%": 310}, "percent_of_heat_by_frequency_cm-1": {"0 to 50": 15, "50 to 100": 42, "100 to 150": 17, "150 to 200": 8, "200 to 250": 4, "250 to 300": 3, "300 to 350": 3, "350 to 400": 3, "400 to 450": 2, "over 450": 4}, "percent_of_heat_by_branch": {"1": 24, "2": 28, "3": 21, "4": 4, "5": 2, "6": 1, "7 to 42": 18}, "modes_that_carry_the_most_heat": [{"branch": 3, "at": "q = (0, 0, 1/7)", "equivalent_wavevectors": 2, "frequency_cm-1": 54, "speed_km_per_s": 6.9, "lifetime_ps": 15, "percent_of_heat": 2.1}, {"branch": 3, "at": "q = (1/9, 0, 0)", "equivalent_wavevectors": 2, "frequency_cm-1": 53, "speed_km_per_s": 6.6, "lifetime_ps": 14, "percent_of_heat": 1.9}, {"branch": 3, "at": "q = (0, 1/9, −1/7)", "equivalent_wavevectors": 2, "frequency_cm-1": 72, "speed_km_per_s": 8.1, "lifetime_ps": 7.8, "percent_of_heat": 1.6}, {"branch": 2, "at": "q = (0, 0, 1/7)", "equivalent_wavevectors": 2, "frequency_cm-1": 40, "speed_km_per_s": 5.5, "lifetime_ps": 17, "percent_of_heat": 1.5}, {"branch": 2, "at": "q = (0, 1/9, −1/7)", "equivalent_wavevectors": 2, "frequency_cm-1": 34, "speed_km_per_s": 3.8, "lifetime_ps": 30, "percent_of_heat": 1.4}, {"branch": 3, "at": "q = (0, 1/9, 0)", "equivalent_wavevectors": 2, "frequency_cm-1": 54, "speed_km_per_s": 6.5, "lifetime_ps": 9.9, "percent_of_heat": 1.3}, {"branch": 2, "at": "q = (0, 1/9, 0)", "equivalent_wavevectors": 2, "frequency_cm-1": 40, "speed_km_per_s": 5.2, "lifetime_ps": 15, "percent_of_heat": 1.3}, {"branch": 3, "at": "q = (1/9, 0, −1/7)", "equivalent_wavevectors": 2, "frequency_cm-1": 62, "speed_km_per_s": 7.2, "lifetime_ps": 7.3, "percent_of_heat": 1.2}], "heat_capacity_weighted_anharmonic_linewidth_percent_of_frequency": 2.5, "cubic_forces_at_classical_thermal_displacements_percent_of_harmonic": 20, "four_phonon_percent_of_heat_carrying_phonons_scattering": 15, "tunnelling_percent_of_conductivity": 10}, "structure": {"cell": {"a": 5.014, "b": 5.062, "c": 7.04, "alpha": 109.58, "beta": 106.96, "gamma": 97.06}, "sites": [["Mn", "1a", 0, 0, 0], ["Mn", "1h", 0.5, 0.5, 0.5], ["P", "2i", 0.0599, 0.3805, 0.7364], ["O", "2i", 0.1458, 0.1658, 0.8395], ["O", "2i", 0.1617, 0.6906, 0.9088], ["O", "2i", 0.2051, 0.3467, 0.569], ["O", "2i", 0.2687, 0.7052, 0.3782], ["F", "2i", 0.3537, 0.183, 0.2323]], "relaxed_in": "r²SCAN+U (U = 1.7 eV on Mn)", "starting_structure": "a calculated one from the Materials Project"}, "ground_state": {"method": "r²SCAN+U", "program": "dft", "energy_above_hull_meV_per_atom": 31, "magnetic_order": "ferromagnetic"}, "notes_on_the_results": {"notes": ["The direction of the lowest principal value lies 38° from a.", "The conductivity would be 17% higher without four-phonon scattering, and 1% lower in the relaxation-time approximation.", "Our own correction for the longest sound waves, which phono3py's mesh samples poorly, gives 11% of the conductivity.", "The grains' walls are taken to scatter every phonon. The conductivity in grains includes 0.64 W/(m K) of tunnelling, which was calculated again with the walls' scattering added to the modes' widths. The values by axis within one grain include tunnelling.", "Tunnelling isn't calculated again for the mean values without four-phonon scattering and with one isotope of each element, but is held at 0.63 W/(m K).", "By the fitted force constants, the lowest optical mode at Γ is 121 cm⁻¹, with 75% of its kinetic energy on O (35% on O2 and 32% on O1) and 15% on F; and the lowest mode of the waves that double the cell, at q = (1/2, 0, 1/2), is 81 cm⁻¹, with 41% of its kinetic energy on Mn (26% on Mn1 and 15% on Mn2), 38% on O (13% on O2 and 12% on O4) and 12% on F. A mode can be low because its atoms are heavy, so these shares needn't show which atom is held most loosely.", "A separate calculation of its harmonic spectrum, by frozen waves, found no imaginary mode at its own wavevectors."]}, "run_times": {"this_property": ["Drawing of randomly displaced supercells: 3 s on 4 vCPUs (AMD EPYC).", "r²SCAN+U single point, 146 runs (spin-polarised): from 9 s (42 atoms, 16 k-points) to 2.1 min (70 atoms, 36 k-points) on 16 vCPUs, summing to 63 min.", "PBEsol+U single point, 12 runs (14 atoms, spin-polarised): from 10 s (45 k-points, light settings) to 24 s (72 k-points) on 4 vCPUs (AMD EPYC), summing to 3.4 min.", "PBEsol+U single point, 2 runs (14 atoms, spin-polarised): 18 s (360 k-points) and 18 s (280 k-points) on 16 vCPUs (AMD EPYC).", "PBEsol+U search for the lowest filling of the orbitals, 2 runs (14 atoms, 18 k-points, spin-polarised, light settings): 8 to 10 s each on 4 vCPUs (AMD EPYC).", "PBEsol+U relaxation (14 atoms, 140 k-points, spin-polarised, 6 steps): 28 s on 16 vCPUs (AMD EPYC).", "PBEsol+U single point with band energies, 3 runs (14 atoms, 280 k-points, spin-polarised): from 16 s (bands at 15 k-points) to 23 s (bands at 429 k-points) on 16 vCPUs (AMD EPYC), summing to 57 s.", "PBEsol+U DFPT permittivity and Born charges with their ground state (14 atoms, 280 k-points, further k-points of its own for the field's response, spin-polarised): 2.1 min on 16 vCPUs (Intel Xeon).", "phono3py and FourPhonon, phonon Boltzmann transport with three-phonon scattering and randomly sampled four-phonon processes, after a fit of force constants to given forces (14 atoms, 567 three-phonon q-points): 7.5 min on 16 vCPUs (Intel Xeon).", "Together these used 20 vCPU-hours."]}}